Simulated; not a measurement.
{"formula": "C15H13Br4NO4", "space_group": "P-1", "property": "band gap", "method": {"name": "HSE06, without phonons or spin–orbit coupling, but for the values that name the coupling", "program": "dft", "known_error": ""}, "notes": ["HSE06's band edges were sought on its k-mesh, at points where the ground state's bands lie at or near their edges, and where its own levels pointed to a narrower gap. So a place that symmetry doesn't fix is usually taken from those bands, and is only rough.", "Coordinates of k are in the reciprocal axes of the conventional cell."], "structure": {"cell": {"a": 8.964, "b": 9.547, "c": 11.061, "alpha": 85.38, "beta": 69.74, "gamma": 77.23}, "sites": [["C", "2i", 0.0149, 0.3676, 0.4035], ["C", "2i", 0.0668, 0.148, 0.0595], ["C", "2i", 0.1116, 0.292, 0.0227], ["C", "2i", 0.2339, 0.9269, 0.4676], ["C", "2i", 0.2472, 0.6206, 0.6017], ["C", "2i", 0.2511, 0.7618, 0.6327], ["C", "2i", 0.2634, 0.4363, 0.0729], ["C", "2i", 0.3028, 0.7235, 0.1327], ["C", "2i", 0.3394, 0.5028, 0.6414], ["C", "2i", 0.3479, 0.7794, 0.7011], ["C", "2i", 0.3664, 0.4507, 0.1498], ["C", "2i", 0.3865, 0.5867, 0.1793], ["C", "2i", 0.4402, 0.5188, 0.7113], ["C", "2i", 0.4506, 0.3292, 0.1919], ["C", "2i", 0.4455, 0.6604, 0.7407], ["H", "2i", 0.0232, 0.8628, 0.9831], ["H", "2i", -0.0148, 0.8638, 0.8362], ["H", "2i", 0.0559, 0.2667, 0.3507], ["H", "2i", 0.0441, 0.4569, 0.3374], ["H", "2i", 0.0058, 0.38, 1.049], ["H", "2i", 0.0717, 0.3628, 0.4765], ["H", "2i", 0.172, 0.0607, 0.024], ["H", "2i", 0.1392, 0.0013, 0.4409], ["H", "2i", 0.1778, 0.3004, 0.9196], ["H", "2i", 0.2877, 0.838, 0.3997], ["H", "2i", 0.2938, 0.7112, 0.0393], ["H", "2i", 0.3278, 0.9821, 0.4692], ["H", "2i", 0.4391, 0.2245, 0.1697], ["O", "2i", 0.158, 0.6059, 0.529], ["O", "2i", 0.1555, 0.8746, 0.5951], ["O", "2i", 0.2171, 0.311, 0.0927], ["O", "2i", 0.2258, 0.5281, 0.9996], ["N", "2i", 0.4753, 0.599, 0.2486], ["Br", "2i", 0.0744, 0.7733, 0.2461], ["Br", "2i", 0.3284, 0.3168, 0.6047], ["Br", "2i", 0.351, 0.9684, 0.7377], ["Br", "2i", 0.4144, 0.8799, 0.1174]], "relaxed_in": "r²SCAN+rVV10", "starting_structure": "a measured one from the Crystallography Open Database"}, "values": {"band_gap_eV": 3.31, "gap_type": "direct", "valence_top_at": "near k = (−0.05, 0.23, 0.25)", "conduction_bottom_at": "near k = (−0.05, 0.23, 0.25)", "least_direct_gap_eV": 3.31, "band_gap_with_spin_orbit_eV": 3.3}, "ground_state": {"method": "r²SCAN+rVV10", "program": "dft", "energy_above_hull_meV_per_atom": 309, "band_gap_eV": 2.6, "magnetic_order": "none"}, "notes_on_the_results": {"notes": ["The conduction bands are as low at Γ, to within 0.01 eV.", "The gap with spin–orbit coupling is HSE06's, less the 0.01 eV that the coupling takes from the gap in r²SCAN on this structure.", "The remaining notes are on the crystal's structure and ground state.", "Its volume ends 6% smaller than in the measured structure from which it began. The calculation leaves out thermal and zero-point expansion."]}, "run_times": {"this_property": ["HSE06 single point with band energies (74 atoms, 8 k-points, bands at 7 k-points): 62 s on 32 vCPUs (Intel Xeon).", "r²SCAN single point, 2 runs (74 atoms): 22 s (12 k-points) and 75 s (48 k-points) on 16 vCPUs (Intel Xeon).", "r²SCAN single point with band energies, 3 runs (74 atoms, 12 k-points): from 18 s (bands at 15 k-points) to 1.8 min (bands at 95 k-points) on 16 vCPUs (Intel Xeon), summing to 2.8 min.", "r²SCAN+SOC single point with band energies (74 atoms, 12 k-points, with a search for the band edges over many further k-points): 45 s on 16 vCPUs (Intel Xeon).", "Together these used 1.9 vCPU-hours.", "Of these, the runs added for a study of the band edges with spin–orbit coupling (methods run: r²SCAN, r²SCAN+SOC) used 82 vCPU-minutes.", "A calculation may also rest on runs that weren't added for it."]}}